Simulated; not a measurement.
{"subject": "Segregation of B as an interstitial to the coincidence interface of tetragonal MoSi2(110) with N-terminated wurtzite AlN(000-1)", "series": ["Guests as interstitials at the coincidence interface of tetragonal MoSi2(110) with N-terminated wurtzite AlN(000-1), in which the guest changes", "B as an interstitial at the interfaces of MoSi2 (C11b), in which the other material or the faces that meet changes"], "method": "Plane-wave PAW r²SCAN, at a cutoff of 510 eV, with no spin–orbit coupling, zero-point energy or entropy. The periodic cell has 153 sites and one guest for every 0.71 nm² of the interface, 9.0 Å from its images. Its size is fixed, and its second interface, whose atoms are held, is 15.7 Å away across the MoSi2. The learned potential PET-MAD proposed forms at the interface from 66 starts. r²SCAN relaxed 6 of those forms, mostly the likeliest to be lowest. The perfect crystal, in a cell of 81 sites, was searched likewise. The potential also started the guest on the host's sites, with that atom pushed into a hole or onto the face, and in further holes. Forms that DFT found lower from those are included. Throughout, the perfect crystal included, the guest is an added atom. It may prefer another sort of site, which isn't compared here. A guest beside a vacancy wasn't tried, and a large one may lie lower there. Nor was it tried on the sites of the AlN or inside that, where it may lie lower. Relaxations ran to 0.015 eV/Å, looser than the program's default, on 6 k-points with a Gaussian smearing of 0.25 eV. Each energy is a single point on 30 k-points, at a smearing of 0.15 eV, with a search for lower electronic states, extrapolated to no smearing. In those the program solves a few k-points and interpolates to the rest, which isn't its default, and the search's trials take a coarser mesh. The other cells' meshes are about as dense. The other methods are such single points on r²SCAN's lowest structures, scaled to their own volume of MoSi2: PBEsol (480 eV, lengths × 0.9978) and RPBE (480 eV, lengths × 1.0101). Neighbours are an element's atoms up to 1.25 times as far as its nearest. A segregation energy is a form's energy less that of the guest's lowest form in the perfect crystal, so a negative one means that the interface binds it. The perfect crystal's lowest form was also relaxed in r²SCAN in a cell of 432 sites. That changes its lowest energy by -0.38 eV in r²SCAN, -0.33 eV in PBEsol and -0.31 eV in RPBE, and the segregation energies count from there. Whether the guest would dissolve or precipitate isn't tested.", "known_errors": "In our tests on 6 cases at interfaces, twice the area moved the lowest segregation energy by 0.04 eV on average (8% of the mean size, and at most 0.11 eV), and the change in the work of separation by 0.07 eV on average (8% of the mean size, and at most 0.18 eV). Harder searches on other potentials found a form over 0.05 eV lower, in the bulk or at the interface, in none of 20 random cases, and on the faces in 4 of 20. None of those tests had a compound wire or SiO2. An added guest in a conducting compound has many forms. In MoSi2 and WSi2 a defect's energy can converge slowly with the cell's size. So a weak binding's sign may differ at a lower coverage. ", "lab_check": "Too few measurements could be compared to pass or fail our segregation energies at interfaces. Against the only one, a loosely measured enthalpy at Al's interface with Al₂O₃, r²SCAN bound the guest too weakly, by 57% of the measured size.", "clean_interface": {"method": "r²SCAN", "surface_cells_of_wire_and_partner": [4, 9], "angle_between_their_shortest_lattice_vectors_deg": 0.1, "wire_strain_percent": 0, "partner_principal_strains_percent": [-2.8, -3.1], "wire_thickness_A": 15.7, "partner_thickness_A": 10.5, "wire_atoms_in_a_full_layer": 12, "wire_atoms_added_at_the_interface": 9, "wires_outer_layers": [{"atoms": 9, "spacing_from_the_partners_first_layer_A": 1.87}], "pairs_across_the_interface": {"Mo-Al": {"shortest_A": 3.15, "within_3.3_A": {"pairs_per_nm2": 9.9, "mean_A": 3.2}}, "Mo-N": {"shortest_A": 2.15, "within_2.7_A": {"pairs_per_nm2": 4.2, "mean_A": 2.19}}, "Si-Al": {"shortest_A": 2.7, "within_2.78_A": {"pairs_per_nm2": 2.8, "mean_A": 2.71}}, "Si-N": {"shortest_A": 1.78, "within_2.18_A": {"pairs_per_nm2": 8.5, "mean_A": 1.81}}}, "work_of_separation_J_m2": 4.96, "parted_face": "The faces keep the interface's own arrangement or number of atoms, so they aren't both perfect.", "work_of_adhesion_against_a_perfect_face_J_m2": 3.94, "work_of_parting_one_layer_within_the_wire_J_m2": 3.26, "found_by": "learned potentials' searches over translations and the number of the wire's formula units, with the lowest forms relaxed in r²SCAN. The orientation and termination were chosen, and the interface was kept sharp."}, "in_the_perfect_crystal": [{"form": "interstitial", "r²SCAN": {"nearest_site_of_the_clean_cell_A": 1.73, "guest_to_neighbours_A": {"Si": [1.99, 1.99, 1.99, 1.99], "Mo": [2.49, 2.49, 2.49, 2.49]}, "guest_Voronoi_volume_A3": 8.9, "largest_move_of_the_host_A": 0.26, "guest_Bader_charge_e": -2.36}}], "at_the_interface": [{"form": "interstitial, 1.7 Å from the plane", "such_places_per_nm2": 1.41, "r²SCAN": {"nearest_site_of_the_clean_cell_A": 1.79, "guest_to_neighbours_A": {"Si": [2.06, 2.06, 2.08, 2.09], "Mo": [2.61, 2.62]}, "guest_Voronoi_volume_A3": 12.3, "largest_move_of_the_host_A": 0.36, "guest_Bader_charge_e": -1.95, "segregation_energy_eV": -2.42}}, {"form": "interstitial, 1.7 Å from the plane", "such_places_per_nm2": 1.41, "r²SCAN": {"nearest_site_of_the_clean_cell_A": 1.82, "guest_to_neighbours_A": {"Si": [2.04, 2.05, 2.05, 2.08], "Mo": [2.64, 2.7]}, "guest_Voronoi_volume_A3": 12.2, "largest_move_of_the_host_A": 0.32, "guest_Bader_charge_e": -1.91, "segregation_energy_eV": -1.82}}, {"form": "interstitial, 1.8 Å from the plane", "such_places_per_nm2": 1.41, "r²SCAN": {"nearest_site_of_the_clean_cell_A": 1.68, "guest_to_neighbours_A": {"Si": [2.03, 2.1, 2.14, 2.14], "Mo": [2.63, 2.73]}, "guest_Voronoi_volume_A3": 12.3, "largest_move_of_the_host_A": 0.36, "guest_Bader_charge_e": -1.77, "segregation_energy_eV": -1.76}}, {"form": "interstitial, 1.8 Å from the plane", "such_places_per_nm2": 1.41, "r²SCAN": {"nearest_site_of_the_clean_cell_A": 1.65, "guest_to_neighbours_A": {"Si": [2.03, 2.1, 2.12, 2.15], "Mo": [2.61, 2.73]}, "guest_Voronoi_volume_A3": 12.3, "largest_move_of_the_host_A": 0.39, "guest_Bader_charge_e": -1.75, "segregation_energy_eV": -1.71}}, {"form": "interstitial, 2.0 Å from the plane", "such_places_per_nm2": 1.41, "r²SCAN": {"nearest_site_of_the_clean_cell_A": 1.7, "guest_to_neighbours_A": {"Si": [1.97, 1.98, 2.04, 2.23], "Mo": [2.21, 2.34, 2.67]}, "guest_Voronoi_volume_A3": 10.6, "largest_move_of_the_host_A": 0.3, "guest_Bader_charge_e": -1.88, "segregation_energy_eV": -1.42}}, {"form": "interstitial, 1.8 Å from the plane", "such_places_per_nm2": 1.41, "r²SCAN": {"nearest_site_of_the_clean_cell_A": 1.71, "guest_to_neighbours_A": {"Si": [1.94, 2.0, 2.04, 2.19], "Mo": [2.21, 2.21]}, "guest_Voronoi_volume_A3": 10.6, "largest_move_of_the_host_A": 0.35, "guest_Bader_charge_e": -1.98, "segregation_energy_eV": -1.41}}], "lowest_form": {"segregation_energy_eV": {"r²SCAN": -2.42, "PBEsol": -2.29, "RPBE": -2.2}, "agreement": "The methods agree on the sign. In r²SCAN, PBEsol and RPBE the interface binds the guest. They span 0.22 eV, or 9% of the largest."}, "cohesion": {"method": "The cell is parted between its two materials by 13 Å of vacuum, with a dipole correction, and relaxed. The change in the work of separation is the guest's energy on the faces less that in its lowest form at the interface (Rice and Wang's measure), so a positive one strengthens it and a negative one embrittles it. This is ideal brittle parting, with no plasticity, and it matters only as far as the guest gathers there. r²SCAN relaxed 12 of the potential's forms on the faces. The two materials stay joined at the cell's second interface.", "lab_check": "This sort missed its lab check, of the sign of a guest's effect on adhesion. With the guest in the lowest form that counted on either face, r²SCAN (in some cases r²SCAN+rVV10) had the right sign in 12 of 13 cases where it lowers a measured adhesion, and in 6 of 11 where it raises one (3 of 11 before we found values on oxides' faces unsound, and stopped counting them). With the guest kept on the wire's face those were 9 of 13 and 9 of 11. Most of the measurements are loose, and a bare face can be far more reactive than a real one.", "doubts": ["Some of these results are doubtful; see the notes after them."], "with_the_guest_on_the_face_of_the_wire": {"form": "added, 1.1 Å beneath the outermost plane of the face of MoSi2, though open to the vacuum", "r²SCAN": {"guest_to_neighbours_A": {"Si": [2.0, 2.11, 2.4], "Mo": [2.23, 2.34, 2.39]}, "largest_move_of_the_host_A": 0.43, "guest_Bader_charge_e": -1.19, "change_in_work_function_eV": -0.09, "segregation_energy_eV": -2.74}, "change_in_work_of_separation_eV_per_guest": {"r²SCAN": -0.32, "PBEsol": -0.58, "RPBE": -0.46}, "at_this_coverage": {"r²SCAN": {"J_m2": -0.07, "percent_of_the_clean_work": -1.5}}, "agreement": "The methods agree on the sign. In r²SCAN, PBEsol and RPBE it lowers the work of this parting, which isn't the easiest. They span 0.26 eV, or 45% of the largest."}, "with_the_guest_on_the_face_of_the_other_material": {"form": "added, 0.3 Å beyond the outermost plane of the face of AlN", "r²SCAN": {"guest_to_neighbours_A": {"N": [1.5, 1.5, 1.52]}, "largest_move_of_the_host_A": 0.35, "guest_Bader_charge_e": 2.19, "change_in_work_function_eV": -0.24, "segregation_energy_eV": -6.24}, "change_in_work_of_separation_eV_per_guest": {"r²SCAN": -3.82, "PBEsol": -4.85, "RPBE": -4.13}, "at_this_coverage": {"r²SCAN": {"J_m2": -0.86, "percent_of_the_clean_work": -17.4}}, "agreement": "The methods agree on the sign. In r²SCAN, PBEsol and RPBE it lowers the work of separation of the interface. They span 1.03 eV, or 21% of the largest."}, "notes_on_the_results": {"doubts": ["Relaxed again without the guest, the host of the form on the MoSi2 ends in another form, 0.43 eV below the clean parted cell in r²SCAN. The guest's energies there count from that host. If it takes that form only once the guest has gone, they're too high by as much.", "In r²SCAN, PBEsol and RPBE, on the faces, the cell without the guest is magnetic, and the guest can change its moments.", "The clean MoSi2 parts more easily within itself, so this isn't where the joint would break, and its own atoms may also gain by staying on the other face.", "So its faces are metastable, and the value of a guest that disturbs them is unsure by up to about 1.1 eV."]}}, "structure": {"about": "The lowest form at the interface, relaxed in r²SCAN, in Å, from the guest outwards. The interface is normal to z.", "cell": [[9.035, 0.0, 0.0], [4.496, 7.837, 0.0], [1.153, 0.649, 26.192]], "atoms": "B 0.00 0.00 0.00; Si -1.79 0.23 1.00; Si 1.78 -0.22 1.02; Si 1.16 0.72 -1.57; Si -1.17 -0.71 -1.57; Mo 1.01 -1.89 -1.48; Mo -1.03 1.89 -1.48; N -1.51 0.01 2.74; N 1.50 0.00 2.77; Si 0.64 -3.00 0.89; Si -0.61 3.02 0.85; Al 0.00 0.90 3.31; N -0.04 2.62 2.56; Si 3.31 -0.64 -1.45; Si -3.33 0.65 -1.44; N 0.04 -2.62 2.60; Si 1.16 3.25 -1.36; Si -1.18 -3.24 -1.38; Mo -0.01 0.01 -3.74; Mo 3.07 -2.39 0.60; Mo -3.07 2.41 0.60; Al -1.46 -1.76 3.27; Al 1.53 -1.76 3.37; Mo 3.39 2.00 -1.48; Mo -3.41 -1.99 -1.48; Si -3.44 -2.25 0.95; Si 3.45 2.24 0.97; Si -0.01 -2.60 -3.70; Si -0.01 2.61 -3.70; Si 2.24 -1.31 -3.73; Si -2.26 1.32 -3.72; Mo 4.51 0.00 0.70; Si 2.28 1.33 -3.75; Si -2.29 -1.32 -3.75; Al 3.02 0.86 3.39; Al -3.03 0.88 3.41; N -2.98 -2.61 2.62; N 2.99 2.60 2.65; N 3.03 -2.61 2.81; Al 1.47 3.48 3.24; Al -1.54 3.50 3.35; N 0.01 0.89 5.18; N 4.52 0.00 2.86; N -1.49 -1.75 5.16; N 1.51 -1.73 5.24; Mo -4.53 0.01 -3.68; Mo -2.26 -3.91 -3.73; Al -4.52 -1.74 3.38; Al -1.49 0.00 5.83; Al 1.50 0.01 5.88; N 3.00 0.88 5.25; Si 1.11 0.65 -5.99; Si -1.13 -0.64 -5.99; N -3.01 0.87 5.27; Mo 1.12 -1.96 -5.96; Mo -1.14 1.97 -5.96; N 1.49 3.48 5.13; Si 4.48 2.62 -3.72; Si -4.50 -2.61 -3.72; Al 0.01 -2.61 5.86; Al 0.00 2.62 5.86; N -1.50 3.49 5.23; Al 4.52 3.47 3.32; Si 5.57 3.40 -1.58; Si -5.60 -3.38 -1.58; Si 3.39 -0.64 -5.98; Si -1.14 -3.27 -5.97; Si 1.13 3.28 -5.97; Si -3.41 0.65 -5.97; Al -2.99 -2.62 5.84; Al 2.99 2.63 5.85; Al 3.02 -2.61 5.88; N 6.02 2.59 2.81; N -4.50 -1.75 5.25; Mo 3.38 1.96 -5.97; Mo -3.40 -1.95 -5.97; Al 4.51 0.00 5.87; N 4.49 3.50 5.20; N -1.49 0.00 7.70; N 1.50 0.00 7.76; N 0.02 -2.61 7.73; N 0.00 2.62 7.73; Mo -0.01 0.01 -8.20; Al 0.00 0.88 8.39; Si -0.02 2.61 -8.22; Si -2.27 1.31 -8.22; Si 2.24 -1.31 -8.24; Si 0.01 -2.60 -8.24; Si 2.26 1.32 -8.24; Si -2.28 -1.31 -8.23; Al -1.49 -1.74 8.35; Mo -6.78 -3.91 -3.73; N -3.00 -2.62 7.72; N 2.99 2.62 7.73; N 3.02 -2.61 7.77; Al 1.51 -1.74 8.43; Al 6.02 2.62 5.84; Si 5.63 3.28 -5.99; Si -5.66 -3.26 -5.99; Al -3.01 0.87 8.30; N 4.50 -0.01 7.74; Al 3.01 0.88 8.40; Al -1.51 3.48 8.38; Al 1.50 3.48 8.40; Mo -2.26 -3.91 -8.22; Mo -4.53 0.00 -8.22; Al -4.50 -1.74 8.39; Si 4.49 2.61 -8.24; Si -4.51 -2.60 -8.24; Al 4.51 3.49 8.35; N 6.02 2.63 7.71; N -0.02 0.88 10.27; N -1.49 -1.72 10.21; Si 1.11 0.65 -10.48; Si -1.13 -0.65 -10.48; N 1.50 -1.74 10.32; N -3.00 0.87 10.15; Mo -1.15 1.96 -10.41; Mo 1.13 -1.95 -10.45; N 3.02 0.89 10.28; N -1.51 3.46 10.26; N 1.49 3.48 10.29; Al -1.54 0.00 10.88; Si 1.12 3.28 -10.48; Si -3.42 0.65 -10.49; Si -1.15 -3.27 -10.52; Al 1.51 0.02 10.98; Si 3.40 -0.64 -10.54; Mo 3.37 1.97 -10.48; Mo -3.39 -1.95 -10.48; Al -0.04 -2.64 10.94; Al -0.01 2.61 10.99; Mo -6.78 -3.91 -8.21; N -4.48 -1.74 10.27; Al -2.95 -2.61 10.94; Al 3.04 2.66 10.94; Al 3.04 -2.62 10.97; N 4.53 3.48 10.20; Al 4.56 0.02 10.92; Si 5.63 3.28 -10.49; Si -5.66 -3.26 -10.49; Mo -0.02 0.02 -12.60; Al 6.00 2.58 10.86; Si -2.24 1.33 -12.64; Si -0.06 2.59 -12.65; Si 2.25 1.31 -12.73; Si 0.00 -2.60 -12.74; Si -2.25 -1.30 -12.75; Si 2.20 -1.33 -12.81; Mo -2.27 -3.92 -12.71; Mo -4.52 0.01 -12.75; Si -4.52 -2.60 -12.73; Si 4.50 2.63 -12.76; Mo -6.77 -3.92 -12.60"}, "run_times": ["relaxations with the learned potential PET-MAD, which propose the guest's sites, 4 runs (81 to 153 atoms): 195 to 398 s each on 16 vCPUs (AMD EPYC, Intel Xeon).", "r²SCAN relaxation, 11 runs (81 to 154 atoms): 67 to 2,277 s each on 8 vCPUs (AMD EPYC, Intel Xeon).", "r²SCAN single point, with a search for lower electronic states, in the DFT code, 4 runs (81 to 82 atoms): 230 to 507 s each on 8 vCPUs (AMD EPYC).", "PBEsol stresses of the perfect crystal, for its lattice, in the DFT code (3 atoms): 20 s on 16 vCPUs (AMD EPYC).", "PBEsol single point, with a search for lower electronic states, in the DFT code, 4 runs (81 to 82 atoms): 78 to 255 s each on 8 vCPUs (AMD EPYC, Intel Xeon).", "RPBE stresses of the perfect crystal, for its lattice, in the DFT code (3 atoms): 19 s on 16 vCPUs (AMD EPYC).", "RPBE single point, with a search for lower electronic states, in the DFT code, 4 runs (81 to 82 atoms): 99 to 208 s each on 8 vCPUs (AMD EPYC).", "r²SCAN single point, with a search for lower electronic states, in the DFT code, 2 runs (153 atoms): 41 to 153 s each on one H200.", "r²SCAN single point, with a search for lower electronic states, in the DFT code, 6 runs (154 atoms): 515 to 922 s each on 16 vCPUs (AMD EPYC, Intel Xeon, Intel Xeon 6975P-C).", "PBEsol single point, with a search for lower electronic states, in the DFT code (154 atoms): 323 s on 16 vCPUs (Intel Xeon).", "PBEsol single point, with a search for lower electronic states, in the DFT code, 2 runs (153 atoms): 19 to 56 s each on one H200.", "RPBE single point, with a search for lower electronic states, in the DFT code (154 atoms): 310 s on 16 vCPUs (AMD EPYC).", "RPBE single point, with a search for lower electronic states, in the DFT code, 2 runs (153 atoms): 20 to 67 s each on one H200.", "r²SCAN relaxation (153 atoms): 31 s on one H200.", "r²SCAN relaxation, 7 runs (153 to 154 atoms): 713 to 2,601 s each on 16 vCPUs (AMD EPYC, AMD EPYC 9755, Intel Xeon).", "r²SCAN relaxation, 16 runs (153 to 433 atoms): 22 to 65 s each on one H100.", "r²SCAN single point, with a search for lower electronic states, in the DFT code, 6 runs (153 to 433 atoms): 57 to 264 s each on one H100.", "PBEsol single point, with a search for lower electronic states, in the DFT code, 6 runs (153 to 433 atoms): 23 to 83 s each on one H100.", "RPBE single point, with a search for lower electronic states, in the DFT code, 6 runs (153 to 433 atoms): 20 to 90 s each on one H100.", "rev-vdW-DF2 stresses of the perfect crystal, for its lattice, in the DFT code (3 atoms): 36 s on 16 vCPUs (Intel Xeon).", "rev-vdW-DF2 single point, with a search for lower electronic states, in the DFT code, 2 runs (81 to 82 atoms): 112 to 179 s each on 8 vCPUs (AMD EPYC, Intel Xeon).", "rev-vdW-DF2 single point, with a search for lower electronic states, in the DFT code, 2 runs (432 to 433 atoms): 22 to 34 s each on one H100."]}